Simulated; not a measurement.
{"material": "amorphous Hf₅₈La₂₁Si₂₁ oxide", "nominal_atomic_percent": {"Hf": 20.03, "La": 7.25, "O": 65.46, "Si": 7.25}, "how_its_cells_were_made": "The learned potential PET-MAD-S 1.6 cooled 6 melts of about 100 atoms (starting temperature 4000 to 4400 K) at 88 to 98 K/ps, with its pressure corrected to DFT's, to 45% of their starting temperature, and then to 300 K in a few ps. VASP, in r²SCAN+rVV10 without spin, then relaxed each glass's atoms and volume at 0 K. Springs kept the hot anions from pairing. So fast a quench leaves more disorder than a real glass has, and the composition may really crystallise or unmix.", "cell": "Number 6 of 6. One cell's values scatter about the glass's.", "atoms_in_the_cell": {"Hf": 20, "La": 8, "O": 66, "Si": 7}, "structure": {"method": "A learned potential's quench, last relaxed in r²SCAN+rVV10 by our DFT code.", "cubic_cell_side_angstrom": 11.08, "positions_angstrom": {"Hf": [[9.52, 4.74, 0.33], [3.29, 5.91, 3.08], [6.79, 9.1, 4.54], [6.77, 1.16, 5.0], [1.18, 5.55, 10.03], [9.35, 2.37, 2.6], [0.86, 6.03, 5.02], [0.51, 7.6, 1.58], [10.46, 8.8, 4.18], [0.12, 9.03, 9.48], [0.15, 1.29, 10.76], [3.04, 2.9, 9.52], [0.82, 0.49, 3.04], [2.91, 9.09, 3.73], [1.41, 3.54, 1.82], [3.09, 5.25, 7.55], [8.82, 3.66, 5.79], [4.51, 10.22, 6.44], [0.91, 10.46, 6.61], [4.86, 4.78, 0.48]], "La": [[8.22, 0.16, 8.18], [4.14, 0.96, 1.75], [9.66, 6.51, 7.5], [8.29, 6.33, 3.13], [6.41, 3.71, 8.42], [7.31, 7.34, 9.96], [3.23, 2.62, 5.03], [8.31, 10.31, 1.41]], "O": [[4.79, 9.39, 4.56], [10.46, 2.86, 6.54], [1.47, 3.58, 8.2], [4.5, 2.89, 10.91], [1.89, 9.79, 8.57], [7.78, 1.86, 1.33], [7.49, 2.08, 6.72], [0.01, 10.32, 10.87], [4.2, 9.36, 2.12], [8.54, 2.13, 4.38], [9.07, 0.83, 10.51], [2.75, 0.16, 3.59], [6.11, 4.36, 1.99], [10.33, 5.27, 9.58], [8.64, 8.32, 4.66], [10.94, 6.9, 3.43], [5.7, 2.37, 3.68], [11.01, 10.69, 4.89], [2.6, 9.75, 5.81], [2.22, 1.01, 9.82], [1.5, 3.41, 10.77], [3.97, 10.23, 10.36], [0.34, 5.52, 0.96], [1.41, 6.34, 8.12], [3.2, 5.03, 9.66], [10.48, 2.83, 0.82], [6.71, 9.83, 9.44], [8.42, 6.32, 0.72], [10.84, 1.69, 8.82], [6.29, 7.22, 5.22], [10.03, 5.3, 5.41], [0.29, 2.44, 3.35], [8.2, 3.55, 10.43], [5.97, 5.42, 10.09], [9.76, 8.56, 2.08], [7.29, 7.14, 7.66], [1.44, 1.31, 6.78], [2.19, 4.7, 5.88], [4.88, 6.67, 1.87], [0.96, 9.43, 2.88], [6.71, 8.41, 2.52], [9.23, 4.37, 2.39], [4.82, 1.01, 5.63], [3.99, 0.24, 8.05], [10.43, 10.06, 7.8], [5.04, 8.47, 7.26], [5.6, 8.46, 0.14], [10.02, 0.43, 2.25], [3.01, 4.94, 1.29], [1.55, 4.92, 3.41], [6.03, 10.98, 0.67], [9.47, 8.08, 9.36], [3.04, 2.73, 2.72], [7.28, 10.86, 3.58], [0.99, 7.56, 10.63], [1.53, 1.19, 1.27], [4.57, 4.66, 4.13], [0.18, 7.91, 5.82], [8.24, 4.64, 7.39], [6.78, 10.43, 6.17], [4.97, 5.85, 7.18], [2.65, 7.16, 4.61], [6.87, 1.62, 9.58], [4.03, 3.37, 7.78], [2.38, 7.54, 2.18], [7.23, 4.46, 4.44]], "Si": [[5.89, 7.15, 6.8], [5.58, 10.01, 10.56], [5.95, 3.98, 3.56], [7.91, 1.98, 10.78], [3.0, 10.81, 9.18], [5.28, 8.23, 1.73], [0.49, 2.43, 7.59]]}}, "density": {"method": "The volume that VASP's r²SCAN+rVV10 gave after the learned potential's quench.", "known_error": "It was 4% from the measured density (root mean square) in 45 oxide glasses and dense films.", "g_per_cm3": 7.24}, "thermal_conductivity": {"method": "Calculated by the harmonic theory of Allen and Feldman, in r²SCAN+rVV10 without spin, by our plane-wave PAW DFT code. That relaxed the cell's atoms again at its volume, to 0.003 eV/Å, and found its force constants by perturbation theory, at 500 eV and Γ. They were interpolated to 4×4×4 wavevectors, with the long-ranged forces of the Born charges. A mode's diffusivity sums its couplings to the others by the heat flux, and we gave that sum's delta function a Gaussian's standard deviation of 1.1 meV, which is four spacings of the lower half of the modes. The modes have Bose–Einstein statistics, and the structure is frozen at every temperature. Anharmonicity, the long free paths of sound waves, any electrons' heat and a film's interfaces are left out.", "known_error": "It usually reads low, and it failed its check on films. For about 55 bulk oxide glasses at room temperature, it gave a median 0.8 of the measured value, and 0.65 to 1.1 for eight in ten. About a quarter of those were measured as diffusivities, which we multiplied by our own heat capacities. For 19 oxide and nitride films the median was 0.8 too, but that range was 0.5 to 1.6, and it predicted the changes between one laboratory's films no better than assuming none. In–Zn and In–Ga–Zn oxides read 0.45 to 0.75, and no oxide of Hf or Zr could be checked. Other temperatures are nearly unchecked, and the cold values can be much lower still, as Si₃N₄'s was at 100 K.", "cautions": ["Some of these results are doubtful; see the notes after them."], "at_300_k_w_per_m_k": 0.685, "along_x_y_and_z_at_300_k_w_per_m_k": [0.681, 0.719, 0.655], "by_temperature_w_per_m_k": {"100 K": 0.357, "150 K": 0.481, "200 K": 0.573, "250 K": 0.638, "300 K": 0.685, "400 K": 0.744, "500 K": 0.777, "600 K": 0.797}, "notes_on_the_results": {"cautions": ["In this cell, some interpolated modes away from Γ are imaginary, and are left out."]}}, "dielectric_response": {"method": "Perturbation theory in r²SCAN+rVV10 by our DFT code, on a shifted 2×2×2 mesh, with the ions' part from the harmonic modes at Γ. One soft mode can dominate that part in a cell.", "known_error": "These weren't themselves checked against measurements. In 356 oxide cells both constants were a median 2% above those of a method in VASP, whose static constant erred by about 25% against measured oxides. That one was 1.6 to 1.8 times too high for five of nine films with much La or Zr, and only 0.4 to 0.6 of the four highest measured constants, those of Nb₂O₅, SrTa₂O₆, LaLuO₃ and a bismuth borate.", "electronic_dielectric_constant": 3.85, "static_dielectric_constant": 18.5, "mean_born_charges_e": {"Hf": 4.77, "La": 4.26, "O": -2.33, "Si": 3.48}}, "run_times": ["r²SCAN+rVV10 relaxation, perturbation theory with a field and Allen–Feldman sums in our DFT code (101 atoms): 712 s on 16 vCPUs (AMD EPYC)."]}